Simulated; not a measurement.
{"formula": "CuF2", "space_group": "Pnma", "property": "Bader charges", "method": {"name": "r²SCAN+U (U = 3 eV on Cu), with Bader's analysis of the density", "program": "our DFT code", "known_error": "In our tests on over 100 crystals, our DFT code's and VASP's mean charges of an element differed by 0.01 e in the median, and by about 0.3 e at most, in perchlorates, where our DFT code's match a calculation with all the electrons."}, "notes": ["A Bader charge is not an oxidation state: in a salt it's usually smaller, and in an alloy it also counts how the atoms share the space.", "Our own script averages the atoms' charges, and gives any maximum of the density on a bond between two like atoms of a non-metal or metalloid to those atoms.", "The remaining notes are on the crystal's structure and ground state.", "In our tests on five chlorides and bromides, the gap in r²SCAN with a U was up to 1.5 eV too narrow. We have tested no fluoride, whose gap may be several eV too narrow.", "r²SCAN+U can choose the wrong magnetic order, or give one to a crystal that really has none."], "structure": {"cell": {"a": 9.432, "b": 3.283, "c": 4.54}, "sites": [["Cu", "4c", 0.1317, 0.25, 0.0718], ["F", "4c", 0.2603, 0.25, 0.3847], ["F", "4c", 0.49, 0.25, 0.7233]], "relaxed_in": "r²SCAN+U (U = 3 eV on Cu)", "starting_structure": "a calculated one from the Open Quantum Materials Database"}, "values": {"mean_charges_e": {"Cu": 1.46, "F": -0.73}, "mean_basin_volumes_Å3": {"Cu": 9.0, "F": 13.1}}, "ground_state": {"method": "r²SCAN+U", "program": "our DFT code", "energy_above_hull_meV_per_atom": 54, "magnetic_order": "antiferromagnetic"}, "notes_on_the_results": {"notes": ["The remaining notes are on the crystal's structure and ground state.", "The crystal lies 54 meV per atom above another structure of this formula, a measured one (COD 1533167) in space group P2_1/c."]}, "run_times": {"this_property": ["Our DFT code, r²SCAN+U single point with Bader charges (12 atoms, 270 k-points, spin-polarised): 88 s on 4 vCPUs (Intel Xeon)."]}}